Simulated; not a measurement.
{"formula": "VW3B4", "space_group": "Pmm2", "property": "optical response and colour of a metal", "method": {"name": "r²SCAN", "program": "dft", "known_error": "In our tests on 21 metals, its reflectance near 633 nm missed the measured one by 4 percentage points in the median, but by 19 to 28 in copper, TiN and AuAl₂, and in an earlier test by 38 in VN."}, "notes": ["The spectrum is that of independent particles, without local fields or spin–orbit coupling. The free electrons' damping isn't calculated, but taken as 0.1 eV. The transitions between bands are smeared by 0.1 eV, and their lifetimes, which would smooth peaks and dips, are left out.", "A reflectance is a flat surface's at normal incidence, and the colour is that of its mirror reflection in daylight. They and ε are means over polarisations. The film is free-standing and has that mean ε, and the sunlight is AM1.5G. The sphere is far smaller than the wavelength, and a value for a range is a mean over photon energy.", "The lowest plasmon is taken as the first energy at which ε₁ rises through zero with an ε₂ under 2, or under 5 if that zero is sharp."], "structure": {"cell": {"a": 3.058, "b": 3.136, "c": 8.354}, "sites": [["V", "1a", 0, 0, 0], ["W", "1b", 0, 0.5, 0.4978], ["W", "1c", 0.5, 0, 0.2847], ["W", "1d", 0.5, 0.5, 0.7938], ["B", "1a", 0, 0, 0.7106], ["B", "1b", 0, 0.5, 0.1954], ["B", "1c", 0.5, 0, 0.5847], ["B", "1d", 0.5, 0.5, 0.0753]], "relaxed_in": "r²SCAN", "starting_structure": "a guess, made by putting other elements into another crystal's structure, and relaxing or resizing it with learned potentials"}, "values": {"unscreened_plasma_energy_of_free_electrons_eV": 6.24, "least_unscreened_plasma_energy_over_polarisations_eV": 5.68, "polarisation_of_plasmon_and_onset": "along a", "lowest_plasmon_eV": null, "interband_onset_eV": null, "reflectance_percent": {"450 nm": 52, "550 nm": 55, "633 nm": 56, "650 nm": 57}, "permittivity_at_633_nm": {"ε1": -3.0, "ε2": 20}, "interband_ε2": {"0.5 eV": 55, "0.75 eV": 44, "1 eV": 36, "1.25 eV": 27, "1.5 eV": 28, "2 eV": 19, "3 eV": 14, "5 eV": 13}, "plasmonic_quality_−ε1/ε2_at_633_nm": 0.15, "colour_CIELAB": {"L*": 79, "a*": 0, "b*": 3, "C*": 3}, "sunlight_absorbed_by_an_opaque_piece_percent": 36, "daylight_through_a_10_nm_film_percent": 23, "width_of_hyperbolic_range_eV": 0.0, "absorption_of_a_small_sphere_in_water_um2_per_um3": {"400 to 700 nm": 15, "700 to 1350 nm": 4.4}, "mean_interband_ε2_from_800_to_2500_nm": 37}, "ground_state": {"method": "r²SCAN", "program": "dft", "energy_above_hull_meV_per_atom": 7, "magnetic_order": "none"}, "notes_on_the_results": {"notes": ["The free electrons' plasma energy is 6.24 eV (6.8 along a, 5.7 along b and 6.1 along c). The plasmon is given for light polarised along a, where the crystal conducts best. That polarisation's ε₁ first rises through zero at 3.24 eV, but with an ε₂ of 8.6 that is too damped to count as a plasmon. That polarisation has no plasmon up to 24 eV.", "Up to 8 eV, the mean ε₂ of the transitions between bands has a local peak of 14 at 4.5 eV. For light polarised along a, the ε₂ of the transitions between bands is already over 1 at 0.3 eV, the lowest energy that is looked at, so no onset is given.", "At 633 nm, by axis, ε is −5.8 + 18i along a, −2.5 + 26i along b and −0.86 + 14i along c. Depending on the polarisation, it reflects 59% along a, 60% along b and 50% along c, a contrast of 10 points.", "The absorption of a small sphere of it in water has no strong, clear peak between 0.5 and 5 eV, but rises to 35 μm² per μm³ by 5 eV. The sphere's plasmon needs ε₁ near −3.5 and a small ε₂.", "From 2.00 eV to 3.37 eV, ε₁ is negative for one polarisation and positive for another, and that is the widest of several such stretches. But to count as hyperbolic it has to be larger in size than ε₂ in both, and no such range is 0.05 eV wide. Within that stretch it comes nearest at 2.24 eV, where ε is −4.2 + 19i along a, −4.0 + 21i along b and 3.4 + 17i along c."]}, "run_times": {"this_property": ["r²SCAN single point with independent-particle optics (8 atoms, 792 k-points, 48 empty bands, k·p interpolation between the k-points): 31 min on 4 vCPUs (AMD EPYC)."]}}